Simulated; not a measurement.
{"formula": "Y8Ge3CTe4", "space_group": "R-3m", "property": "orbital make-up of the electronic states", "method": {"name": "r²SCAN+rVV10, with Löwdin's projections of the states", "program": "our DFT code", "known_error": "In our tests on 61 crystals, our DFT code and VASP agreed within 0.05 eV on a centre and 1 point on a share nine times in ten, but another choice of orbitals often changes a share by 10 to 60% of itself, and typically moves a centre by 0.1 eV, or by 0.3 for an early metal's d and 0.7 for a metal's p."}, "notes": ["Our DFT code projects the states on free atoms' orbitals, made orthogonal by Löwdin's method, and our own script averages over energy, so counts and shares are approximate.", "A shell's centre is the mean energy of the middle 80% of its filled states, over all its element's atoms, and its marks are the means around their 10% and 90% points. Its count includes its share of the bonds, so a formally empty shell has one too.", "Energies are from the Fermi level, and states are counted down to −17 eV. A shell may have gaps between its marks, so its centre is a mean and needn't be a level. Weight in a distant band can pull a mark far out, and the centre too.", "Densities of states are of both spins, and are converged to about 5%, except beside narrow peaks and in dips. Those at the Fermi level are averaged over about 0.1 eV, so beside a steep edge they take in its tail.", "The rest of the states lies in shells that aren't named, such as most elements' outer s, or in no orbital, as between the atoms. Most metals' empty p shells aren't projected on, so their neighbours' counts and shares take in part of that weight.", "The d shell of Y is wide enough to take in part of the neighbours' states, so its weight in the filled states and at the Fermi level can be too high.", "These states are calculated without spin–orbit coupling, which would split Te 5p."], "caution": "The crystal's structure or ground state is in some doubt; see the notes after the results.", "values": {"filled_shells": {"Y 4d": {"electrons_per_atom": 1.9, "centre_eV": null, "lower_mark_eV": null, "upper_mark_eV": -0.6}, "Ge 4s": {"electrons_per_atom": 1.4, "centre_eV": -7.77, "lower_mark_eV": -8.1, "upper_mark_eV": -6.8}, "Ge 4p": {"electrons_per_atom": 3.3, "centre_eV": -1.3, "lower_mark_eV": -2.8, "upper_mark_eV": -0.5}, "C 2p": {"electrons_per_atom": 3.4, "centre_eV": -1.46, "lower_mark_eV": -2.2, "upper_mark_eV": -0.9}, "Te 5s": {"electrons_per_atom": 1.6, "centre_eV": -11.6, "lower_mark_eV": -12.1, "upper_mark_eV": -10.5}, "Te 5p": {"electrons_per_atom": 4.6, "centre_eV": -3.21, "lower_mark_eV": null, "upper_mark_eV": -1.5}}, "states_at_the_fermi_level_per_eV_per_atom": 0.078, "mean_states_per_eV_per_atom_in_ranges_from_the_fermi_level": {"−1.5 to 0 eV": 0.67, "−0.3 to 0 eV": 0.17, "0 to 0.3 eV": 0.066, "0 to 1.5 eV": 0.25}, "shares_at_the_fermi_level_percent": {"Y 4d": 58, "Ge 4p": 23, "Te 5p": 14, "C 2p": 2, "the rest": 3}, "states_at_the_fermi_level_per_eV_per_atom_of_its_element": {"Y 4d": 0.091, "Ge 4s": 0.0, "Ge 4p": 0.094, "C 2p": 0.029, "Te 5s": 0.0, "Te 5p": 0.044}}, "structure": {"cell": {"a": 8.273, "c": 21.134}, "sites": [["Y", "6c", 0, 0, 0.2407], ["Y", "18h", 0.1559, 0.8441, 0.5687], ["Ge", "9d", 0.5, 0, 0.5], ["C", "3b", 0, 0, 0.5], ["Te", "3a", 0, 0, 0], ["Te", "9e", 0.5, 0, 0]], "relaxed_in": "r²SCAN+rVV10", "starting_structure": "a calculated one from the Alexandria database"}, "ground_state": {"method": "r²SCAN+rVV10", "program": "our DFT code", "energy_above_hull_meV_per_atom": 42, "magnetic_order": "none"}, "notes_on_the_results": {"notes": ["Part of Y 4d lies far down, among the s bands, which pull its lower mark down to −7.8 eV, and can pull its centre too, which comes out at −2.41 eV, so neither is given as a value.", "Part of Te 5p lies far down, among the s bands, which pull its lower mark down to −4.4 eV, so that isn't given as a value.", "Within 1.5 eV of the Fermi level the density of states, per eV and atom and averaged over about 0.1 eV, is highest (1.24) at −0.95 eV. It stays above half of that from −2.12 to −0.68 eV, which reaches beyond those 1.5 eV. Within 1.5 eV of the Fermi level it is lowest (0.057) at +0.05 eV.", "The remaining notes are on the crystal's structure and ground state.", "The ground state's bands, in r²SCAN+rVV10, touch or overlap only slightly, and that functional can close a real gap."]}, "run_times": {"this_property": ["Our DFT code, r²SCAN+rVV10 single point with density of states (16 atoms, 6×6×6 k-mesh, 10×10×10 k-mesh for the density of states): 71 s on 16 vCPUs (Intel Xeon)."]}}